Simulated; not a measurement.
{"formula": "Ce3Ni4Si4", "space_group": "Immm", "property": "electric field gradients and quadrupole couplings", "method": {"name": "r²SCAN", "program": "our DFT code", "known_error": "In our tests on 74 crystals, none a known magnet or with a U, 83 quadrupole couplings lay typically 10% from the measured ones, but small ones can be far off, and in four salts with nearly degenerate d orbitals Fe's Mössbauer splittings were mostly 1.6 to 3 times too large."}, "notes": ["The gradients are for atoms at rest. Vzz is the tensor's principal value of largest size. A coupling is the size of eQVzz/h, for the isotope's tabulated quadrupole moment Q (Stone, IAEA, INDC(NDS)-0833, 2021). A site's number counts its element's sites in the structure's order.", "Spin–orbit coupling is left out, which can move the gradients at and beside Ce. In our tests it moved some heavy elements' by next to nothing, and Bi's in Bi₂Se₃ by over half.", "The gradients are those of the magnetic state, whose order, uneven filling of the orbitals or slight distortion can give a site a gradient or an asymmetry that the structure's symmetry forbids. Where it makes a site's atoms differ, the largest is given. An NQR line leaves out the hyperfine field of that order, which would split it.", "The remaining notes are on the crystal's structure and ground state.", "r²SCAN leaves the 4f electron of trivalent Ce at the Fermi level, which can make an insulator a metal. A partly filled 4f shell has several states in r²SCAN, and a calculation can end in one that is up to 0.1 eV per atom above the lowest.", "r²SCAN can give a metal moments that are too large, or that the real one lacks, and can choose the wrong order."], "caution": "Some of these results are doubtful; see the notes after them.", "values": {"sites": {"Ce1": {"Vzz_1e21_V_per_m2": null}, "Ce2": {"Vzz_1e21_V_per_m2": null}, "Ni1": {"Vzz_1e21_V_per_m2": -0.63, "asymmetry": 0.09, "Vzz_axis": "along c", "isotope": "61Ni", "quadrupole_coupling_size_MHz": 2.47, "highest_NQR_line_MHz": 1.24}, "Ni2": {"Vzz_1e21_V_per_m2": 6.45, "asymmetry": 0.43, "Vzz_axis": "along a", "isotope": "61Ni", "quadrupole_coupling_size_MHz": 25.3, "highest_NQR_line_MHz": 13.0}, "Si1": {"Vzz_1e21_V_per_m2": 2.13, "asymmetry": 0.99}, "Si2": {"Vzz_1e21_V_per_m2": 0.33, "asymmetry": 0.08}}}, "structure": {"cell": {"a": 4.024, "b": 4.04, "c": 23.23}, "sites": [["Ce", "2a", 0, 0, 0], ["Ce", "4j", 0.5, 0, 0.3499], ["Ni", "4i", 0, 0, 0.249], ["Ni", "4j", 0.5, 0, 0.0984], ["Si", "4i", 0, 0, 0.4484], ["Si", "4j", 0.5, 0, 0.1991]], "relaxed_in": "r²SCAN", "starting_structure": "a calculated one from the Materials Project"}, "ground_state": {"method": "r²SCAN", "program": "our DFT code", "energy_above_hull_meV_per_atom": 0, "magnetic_order": "antiferromagnetic"}, "notes_on_the_results": {"notes": ["In 10²¹ V/m², Vzz comes out as +4.29 (asymmetry 0.40) at Ce1 and −3.41 (asymmetry 0.13) at Ce2. That isn't given as a value, since the f shell may be partly filled, and this calculation can't be relied on for which of its orbitals are filled.", "At Ni1, a coarser mesh of k-points changes the gradient by 6%.", "By Löwdin's projections, Ni1's d orbitals hold 8.85 electrons, and dxy + dx²−y² − (dxz + dyz)/2 − dz² is +0.01, with z along the axis of Vzz; Ni2's d orbitals hold 8.84 electrons, and dxy + dx²−y² − (dxz + dyz)/2 − dz² is −0.09, with z along the axis of Vzz. These counts move charge from anions to cations, so they compare only between sites with like neighbours, and to about 0.03 electron. A positive imbalance makes Vzz more positive, but uneven p orbitals, which aren't counted, often outweigh it.", "The gradient at Ni1 and Ni2 is less sure than the known error says. In our repeats of gradients over 0.3 × 10²¹ V/m² that passed our other checks, our DFT code's and VASP's sizes differed by over a quarter at 17 of 48 sites of Ni and 12 of 44 of Ir, against 4% of all others.", "At Si1 and Si2, a coarser mesh of k-points may change the gradient by up to a quarter, or by 0.04 × 10²¹ V/m² where it is small.", "Where the asymmetry is near 1, Vzz's sign and axis say little."]}, "run_times": {"this_property": ["Our DFT code, r²SCAN single point with electric field gradients, 2 runs (11 atoms, spin-polarised): 2.2 min (528 k-points) and 54 min (1,024 k-points) on 16 vCPUs.", "Our DFT code, r²SCAN single point (11 atoms, 528 k-points, spin-polarised): 6.7 min on 16 vCPUs (Intel Xeon).", "Together these used 17 vCPU-hours."]}}